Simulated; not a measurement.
{"formula": "InAl3N4", "space_group": "Cm", "property": "point defect", "of": {"defect": "O on N's site", "site": ["N", "2a", 0.4232, 0, 0.734]}, "method": {"name": "HSE06 supercell at one k-point, with the atoms held where r²SCAN left them after a search in PBEsol, and corrected for its size", "program": "VASP 6.6.1, with our DFT code for the band gap and the permittivities, and pydefect 0.10.1 for the correction", "known_error": "Twenty donors' levels were 0.13 eV from measured ones on average, but the eight deeper than 0.1 eV were 0.3 off and the worst 1.2."}, "notes": ["Only the nearest neighbours are listed, so longer bonds may be left out.", "The remaining notes are on the crystal's structure and ground state.", "The gap in r²SCAN is typically 20 to 30% too narrow, by our tests."], "caution": "Some of these results are doubtful; see the notes after them.", "structure": {"cell": {"a": 11.774, "b": 3.202, "c": 5.575, "beta": 117.84}, "sites": [["In", "2a", 0, 0, 0], ["Al", "2a", 0.2443, 0, 0.5813], ["Al", "2a", 0.4968, 0, 0.5036], ["Al", "2a", 0.7546, 0, 0.0932], ["N", "2a", 0.2037, 0, 0.2049], ["N", "2a", 0.4232, 0, 0.734], ["N", "2a", 0.6861, 0, 0.6944], ["N", "2a", 0.9375, 0, 0.2983]], "relaxed_in": "r²SCAN", "starting_structure": "an ordered model of a disordered alloy, made by putting other elements into a structure from the Materials Project or the Crystallography Open Database and relaxing it with the learned potential PET-OMat"}, "values": {"host_band_gap_eV": 3.5, "stable_charges": [1, 0], "transition_levels": [{"charges": "+1/0", "above_valence_band_eV": null, "below_conduction_band_eV": null}]}, "ground_state": {"method": "r²SCAN", "program": "our DFT code", "energy_above_hull_meV_per_atom": 85, "magnetic_order": "none"}, "repeats": [{"of": "the study of a defect in HSE06", "report": ["Where the record gives no value, any figure that this repeat has for it isn't a value either.", "Our DFT code repeated one HSE06 run for each charge that counts, on the structure that was picked from VASP's runs, with its own PAW files. Counting from the valence-band top, it has (+1/0) at 3.38 eV (3.36 eV). VASP's values are in brackets. The gap, the step from the supercell's k-point to the true valence-band top and the permittivity weren't repeated. Our DFT code's orbitals weren't examined, so VASP's runs decide which states count.", "VASP finds no acceptor level, and the states that our DFT code repeated give none."], "run_times": {"this_calculation": ["Our DFT code, HSE06 single point, 4 runs (72 atoms, 1 k-point): from 30 s (charged cell) to 58 s (spin-polarised) on 16 vCPUs (AMD EPYC), summing to 2.6 min.", "pydefect, finite-size charge corrections, 2 runs: 2 to 3 s each on 4 vCPUs (Intel Xeon).", "Our DFT code, r²SCAN single point with band energies (8 atoms, 225 k-points, bands at 26 k-points): 8 s on 4 vCPUs (AMD EPYC).", "Together these used 42 vCPU-minutes."]}}], "notes_on_the_results": {"notes": ["Charges from +1 to −1 were calculated, in a supercell of 72 atoms whose images lie 9.6 Å apart. There, at one mean-value k-point, away from Γ, VASP relaxed eleven defect structures with PBEsol, and then, with r²SCAN, the best at each charge that the defect held. A relaxation stops, often at its first step in the second functional, once it is predicted to gain under 4 meV more in the first or 8 meV in the second, and that gain is counted. One that runs out of steps may have up to 50 meV left. The size correction (after Kumagai and Oba) uses a static permittivity of 8.7 to 9.7 by axis. Of three sites it is on the one that is lowest at a charge of +1, by 0.33 and 0.58 eV in PBEsol. Its other charges were started only there, and on another site its levels may differ. Of the four sites that N has, only three were calculated.", "VASP then ran HSE06 on three of the defect's structures and on the perfect cell, with the atoms held. Those are the states that were stable in r²SCAN or might become so, and the hybrid hasn't tested any other charge. The valence-band top is the perfect cell's highest level, moved by r²SCAN's step from its k-point to the true top, and the gap of 3.5 eV is HSE06's by our DFT code.", "A carrier that is widely spread in r²SCAN isn't shown to be localised in the hybrid. In so small a cell its exchange with itself and the size correction then make its level too deep, so that isn't settled.", "As the Fermi level rises through the gap, the defect's charge goes from +1 to 0. (+1/0) isn't settled, and came out 3.36 eV above the valence-band top and 0.14 eV below the conduction-band bottom. No negative state was found to be stable in the gap (though the crossing (0/−1) lies only 0.08 eV inside the conduction band).", "Counting from the valence-band top, the study from r²SCAN's energies, in the same gap, has (+1/0) not settled.", "At a charge of +1, it has 2 Al at 1.89 Å and 2 In at 2.16 Å, where N had 2 Al at 1.86 Å and 2 In at 2.08 Å. At a charge of 0, with one unpaired electron and 79% of the atoms' spin on one O, two In and three N, it has 2 Al at 1.82 Å and 2 In at 2.23 Å, where N had 2 Al at 1.86 Å and 2 In at 2.08 Å, and lies 0.3 Å off the site.", "At a charge of 0 the structure wasn't relaxed in the hybrid, and may spread the electron too far in so polar a crystal, so its level may be deeper.", "HSE06 often makes so wide a gap too narrow, by a few tenths of an eV or, in the widest, by over 2 eV, so levels may lie further from one edge or both than is given, and one just inside the true gap may be missed."]}, "run_times": {"this_property": ["Our DFT code, r²SCAN single point (8 atoms, 96 k-points): 5 s on 4 vCPUs (AMD EPYC).", "Our DFT code, HSE06 single point with band energies (8 atoms, 108 k-points, bands at 1 k-point): 18 s on 16 vCPUs (AMD EPYC).", "Our DFT code, r²SCAN single point with band energies (8 atoms, 225 k-points, bands at 4 k-points): 6 s on 4 vCPUs (AMD EPYC).", "Our DFT code, r²SCAN DFPT Γ-point phonons, permittivity and Born charges with their ground state (8 atoms, 160 k-points, further k-points of its own for the field's response): 17 s on 16 vCPUs (AMD EPYC).", "pydefect, finite-size charge corrections, 15 runs: 2 to 3 s each on 4 vCPUs (Intel Xeon), summing to 31 s.", "Its runs, timed or not, include those on the perfect crystal, and the semilocal search for the defect's structures."]}}